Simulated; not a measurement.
{"formula": "ZnAl2S4", "space_group": "Fd-3m", "property": "point defect", "of": {"defect": "interstitial S"}, "method": {"name": "r²SCAN supercell at one k-point, searched from several starting structures in PBEsol, corrected for its size, and set against HSE06's band edges", "program": "VASP 6.6.1, with our DFT code for the band edges and the permittivity, and pydefect 0.10.1 for the correction", "known_error": "This sort of defect wasn't checked systematically, but donors' levels deeper than 0.1 eV were 0.4 eV from measured ones on average, and anion vacancies' 0.6 eV; formation energies were 0.5 eV off for Schottky and Frenkel pairs, nearly all in halides, and a like calculation of neutral oxygen vacancies was 0.8 eV off."}, "notes": ["The remaining notes are on the crystal's structure and ground state.", "The gap in r²SCAN is typically 20 to 30% too narrow, by our tests."], "caution": "Some of these results are doubtful; see the notes after them.", "values": {"host_band_gap_eV": 3.43, "stable_charges": [3, 2, 1, 0], "transition_levels": [{"charges": "+3/+2", "above_valence_band_eV": 0.01, "below_conduction_band_eV": 3.42}, {"charges": "+2/+1", "above_valence_band_eV": 0.21, "below_conduction_band_eV": 3.22}, {"charges": "+1/0", "above_valence_band_eV": 0.99, "below_conduction_band_eV": 2.44}], "formation_energy_with_fermi_level_at_valence_band_top_eV": {"+4": 1.53, "+3": 1.44, "+2": 1.45, "+1": 1.66, "0": 2.65, "-1": 6.5, "-2": 9.95}, "formation_energy_with_fermi_level_in_mid_gap_eV": 2.65, "growth_for_these_energies": {"favours_the_defect": "most", "chemical_potentials_from_elements_at_0_K_eV": {"S": 0.0}, "in_equilibrium_with": ["elemental S"]}, "opposite_growth": {"chemical_potentials_from_elements_at_0_K_eV": {"S": -2.11}, "in_equilibrium_with": ["elemental Al", "elemental Zn"], "adds_to_formation_energy_eV": 2.11}, "unpaired_electrons": {"+3": 1, "+2": 0, "+1": 1, "0": 0}, "capture_of_a_carrier": {"charge_before": 1, "captures": "electron", "zero_phonon_line_eV": 2.44, "relaxation_energy_eV": 0.59, "mean_phonon_energy_meV": 33, "huang_rhys_factor": 18.0, "classical_barrier_to_nonradiative_capture_eV": 1.44, "emission_peak_if_radiative_eV": 1.85, "emission_width_at_300_K_eV": 0.44}}, "structure": {"origin_choice": 2, "cell": {"a": 10.017}, "sites": [["Zn", "8a", 0.125, 0.125, 0.125], ["Al", "16d", 0.5, 0.5, 0.5], ["S", "32e", 0.2593, 0.2593, 0.2593]], "relaxed_in": "r²SCAN", "starting_structure": "a measured one from the Crystallography Open Database"}, "ground_state": {"method": "r²SCAN", "program": "our DFT code", "energy_above_hull_meV_per_atom": 0, "magnetic_order": "none"}, "notes_on_the_results": {"notes": ["Charges from +4 to −2 were calculated, in a supercell of 56 atoms whose images lie 10.0 Å apart. There, at one mean-value k-point, away from Γ, VASP relaxed 23 defect structures with PBEsol, and then, with r²SCAN, the best at each charge that the defect held. A relaxation stops, often at its first step in the second functional, once it is predicted to gain under 4 meV more in the first or 8 meV in the second, and that gain is counted. One that runs out of steps may have up to 50 meV left. The size correction (after Kumagai and Oba) uses a static permittivity of 10.6.", "Aligned by the mean electrostatic potential, HSE06's valence-band top lies 0.43 eV below r²SCAN's, and its conduction-band bottom 0.08 eV above r²SCAN's, whose gap is 2.92 eV with the supercell's settings. Unless it is said below, a deep level stays put while those edges move, so its depth changes by that edge's shift.", "No negative state was found to be stable in the gap (though the crossing (0/−1) lies only 0.42 eV inside the conduction band).", "At a charge of 0, it has 1 S at 1.96 Å, 1 Zn at 2.33 Å and 1 Al at 2.34 Å, and one S atom has moved 1.0 Å away from it. At a charge of +1, with one unpaired electron and 70% of the atoms' spin on two S, it has 1 S at 1.98 Å and 1 Al at 2.31 Å, and one S atom has moved 1.0 Å away from it. At a charge of +2, it has 2 S at 1.97 to 2.16 Å, and one Zn atom has moved 0.9 Å away from it. At a charge of +3, with one unpaired electron and 42% of the atoms' spin on one S, it has 2 S at 1.99 to 2.04 Å, and one Zn atom has moved 0.9 Å away from it.", "At a charge of +4 it or the atoms near it can rearrange, but the best such structure that was found misses being stable by 0.08 eV where it comes nearest: it has 3 S at 2.04 to 2.11 Å, and one Zn atom has moved 1.9 Å away from it.", "At a charge of +1 the defect can capture an electron from the conduction-band bottom, which frees 2.44 eV. The atoms then move, by 4.4 amu^½ Å in mass-weighted distance, and give 0.59 eV to phonons, so the emission peaks at 1.85 eV. Of that relaxation, 0.14 eV is the correction for the cell's size, mostly for the ions' polarisation beyond it. The motion and its forces are only those within the cell. By the forces that set off that motion, the phonons' mean energy is 33 meV, and so the Huang–Rhys factor is 18. That makes the band 0.33 eV wide at half its height in the cold, and 0.44 eV at 300 K. The two states' parabolas cross 1.4 eV up, which is the classical barrier to capture without light. Any error in HSE06's gap passes into these energies. Stiff modes rule the phonons' mean energy, so the Huang–Rhys factor is a lower bound. In our tests in GaN, this method's emission peaks were 0.15 to 0.9 eV too low.", "That near the valence-band top, and at so high a charge, (+3/+2) and (+2/+1) may not lie in the gap at all, given the error of the correction for the cell's size.", "At a charge of −1, where it isn't stable, the last carriers may be the band's own, which only so small a cell holds near the defect. The size correction reaches 3.2 eV, so the energy at a charge of +4 and +3 is less sure. The level (+3/+2) lies inside r²SCAN's own valence band, and would leave the gap if it moved with that edge to HSE06's. The level (+2/+1) lies inside r²SCAN's own valence band, and would leave the gap if it moved with that edge to HSE06's. The charge +2 is stable by only 0.10 eV, which is within this method's error, so it may not be stable at all. Each charge's spin was chosen in PBEsol, at a k-point that splits degenerate levels, so a higher one may be the true one. Only its likeliest places were calculated, so a lower one may have been missed. Only the nearest neighbours are listed, so longer bonds may be left out. HSE06 often makes so wide a gap too narrow, by a few tenths of an eV or, in the widest, by over 2 eV, so levels may lie further from one edge or both than is given, and one just inside the true gap may be missed. The edges' error also passes into the formation energies of charged states, and of those with a shallow or localised carrier."]}, "run_times": {"this_property": ["Our DFT code, r²SCAN single point (14 atoms, 4×4×4 k-mesh): 5 s on 4 vCPUs (Intel Xeon).", "Our DFT code, HSE06 single point with band energies (14 atoms, 4×4×4 k-mesh, bands at 1 k-point): 45 s on 16 vCPUs (Intel Xeon).", "Our DFT code, r²SCAN single point with band energies (14 atoms, 4×4×4 k-mesh, bands at 4 k-points): 5 s on 4 vCPUs (Intel Xeon).", "Our DFT code, r²SCAN DFPT Γ-point phonons, permittivity and Born charges with their ground state (14 atoms, 4×4×4 k-mesh, further k-points of its own for the field's response): 23 s on 16 vCPUs (Intel Xeon).", "pydefect, finite-size charge corrections, 25 runs: 2 to 3 s each on 4 vCPUs, summing to 65 s.", "Its runs, timed or not, include those on the perfect crystal, and any on an element, but not those behind its hull of competing phases."]}}